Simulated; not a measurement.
{"formula": "CuP2Se", "space_group": "Pbca", "property": "self-trapping of a carrier as a small polaron", "of": {"carrier": "electron"}, "method": {"name": "r²SCAN+rVV10 supercell at one k-point, searched from several distortions in PBEsol, with the carrier's self-interaction avoided by taking its energy from an orbital of the distorted, neutral cell and its forces from a run with a twentieth of it", "program": "VASP 6.6.1, with our DFT code for the permittivities", "known_error": "In 34 cases in oxides and halides, of which only three were free holes, it agreed with measurement on whether a carrier traps itself."}, "notes": ["A starting distortion around a single atom was calculated for P and Cu, and for no other element.", "The remaining notes are on the crystal's structure and ground state.", "r²SCAN+rVV10 puts Cu's and Ag's filled d levels too high, so such a compound's gap is typically 0.6 to 1.1 eV too narrow, and can close."], "values": {"trapping_energy_eV": 0.0}, "structure": {"cell": {"a": 5.596, "b": 6.492, "c": 16.638}, "sites": [["Cu", "8c", 0.1613, 0.0742, 0.1205], ["P", "8c", 0.1975, 0.7161, 0.4072], ["P", "8c", 0.1959, 0.52, 0.996], ["Se", "8c", 0.0095, 0.7447, 0.6807]], "relaxed_in": "r²SCAN+rVV10", "starting_structure": "a calculated one from the Materials Cloud three-dimensional crystals database, as copied in the data set Massive Atomic Diversity"}, "ground_state": {"method": "r²SCAN+rVV10", "program": "our DFT code", "energy_above_hull_meV_per_atom": 0, "magnetic_order": "none"}, "notes_on_the_results": {"notes": ["The supercell has 128 atoms, and its images lie 12.9 Å apart. In that cell, at one mean-value k-point, away from Γ, VASP relaxed five starting distortions with PBEsol, in which none bound the electron, and then the likeliest of them with r²SCAN+rVV10. In r²SCAN+rVV10, at that k-point, the undistorted cell's lowest empty orbital is 45% on P, 39% on Se and 16% on Cu, counting only what lies within spheres about the atoms, which would miss much of it if it is s-like.", "No self-trapped electron was found. From the likeliest starting structure it spread too far to count as localised in both functionals, even when the forces that it exerts on the atoms were artificially increased. So the trapping energy is given as 0. A large polaron, wider than the cell, isn't ruled out."]}, "run_times": {"this_property": ["Our DFT code, r²SCAN single point (32 atoms, 18 k-points): 38 s on 4 vCPUs (Intel Xeon).", "Our DFT code, r²SCAN single point (32 atoms, 72 k-points): 14 s on 16 vCPUs (AMD EPYC).", "Our DFT code, r²SCAN single point with band energies, 3 runs (32 atoms, 40 k-points): from 19 s (bands at 23 k-points) to 37 s (bands at 79 k-points) on 16 vCPUs (AMD EPYC), summing to 80 s.", "Our DFT code, r²SCAN DFPT Γ-point phonons, permittivity and Born charges with their ground state (32 atoms, 40 k-points, further k-points of its own for the field's response): 4.0 min on 16 vCPUs (AMD EPYC).", "pydefect, finite-size charge corrections: 3 s on 4 vCPUs (AMD EPYC)."]}}